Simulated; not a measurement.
{"formula": "KCu(SO4)2", "space_group": "P-1", "property": "effective masses", "method": {"name": "r²SCAN without spin–orbit coupling or phonons, as the bare bands' conductivity masses, averaged over each edge's carriers at 300 K", "program": "The DFT code and BoltzTraP2 26.3.1"}, "notes": ["A carrier's mass is the harmonic mean over directions.", "The distance to the next band is the least at one k-point, among the states within 0.1 eV of the edge.", "Values are capped at 50 mₑ. A heavier mass is only rough, and the interpolation's noise can make it far too light.", "Coordinates of k are in the reciprocal axes of the conventional cell.", "The remaining notes are on the crystal's structure and ground state.", "In our tests on oxides and fluorides of Cu or Ag that is beyond divalent, the gap in r²SCAN was typically 45 to 65% narrower than HSE06's, which may itself be too wide."], "caution": "Some of these results are doubtful; see the notes after them.", "structure": {"cell": {"a": 4.354, "b": 4.973, "c": 8.186, "alpha": 78.26, "beta": 85.47, "gamma": 68.83}, "sites": [["K", "1a", 0, 0, 0], ["Cu", "1b", 0, 0, 0.5], ["S", "2i", 0.3992, 0.3545, 0.2877], ["O", "2i", 0.2019, 0.272, 0.436], ["O", "2i", 0.2492, 0.866, 0.6933], ["O", "2i", 0.2921, 0.3297, 0.13], ["O", "2i", 0.3863, 0.6465, 0.2973]], "relaxed_in": "r²SCAN", "starting_structure": "a calculated one from the Alexandria database"}, "values": {"electron_mass_mₑ": 12, "electron_masses_by_direction_mₑ": {"at 30° from [1−11]": 5.2, "at 8° from [11−1]": 21, "at 30° from [1−1−1]": "over 50"}, "electron_density_of_states_mass_mₑ": 15, "effective_density_of_conduction_states_at_300_K_per_cm3": 1.5e+21, "conduction_bottom_at": "Γ", "distance_to_the_next_conduction_band_eV": "over 5", "hole_mass_mₑ": 6.8, "hole_masses_by_direction_mₑ": {"at 5° from b": 3.2, "at 6° from the normal to the bc plane": 9.2, "at 3° from the normal to the ab plane": 45}, "hole_density_of_states_mass_mₑ": 10, "effective_density_of_valence_states_at_300_K_per_cm3": 8.3e+20, "valence_top_at": "zone-boundary point k = (0.5, 0.5, 0.5)", "distance_to_the_next_valence_band_eV": 0.07}, "ground_state": {"method": "r²SCAN", "program": "dft", "energy_above_hull_meV_per_atom": 35, "magnetic_order": "none"}, "notes_on_the_results": {"notes": ["Electrons, whose edge lies at Γ: 5.20 mₑ at 30° from [1−11], 20.8 at 8° from [11−1] and 79 at 30° from [1−1−1], with a harmonic mean of 11.8. Their density-of-states mass, with all bands and valleys, is 15.0 mₑ. At the edge's own wavevector, the next band lies 5.48 eV higher. Among the states within 0.1 eV of the edge, that vertical distance is no smaller.", "HSE06 puts the valence top near k = (0.17, 0.37, 0.5), so the holes' masses may differ from these.", "The gap of these bands, 1.04 eV, is well under HSE06's with spin–orbit coupling, 2.12, but HSE06 can overstate the gaps of such compounds, so either may be the nearer."], "on_the_method": {"known_error": "We have no test on bands as narrow as its electrons' and holes', whose masses depend strongly on the functional, and whose real carriers often hop as small polarons."}}, "run_times": {"this_property": ["r²SCAN single point with band energies, 4 runs (12 atoms, 72 k-points): from 6 s (bands at 194 k-points) to 14 s (bands at 320 k-points) on 16 vCPUs, summing to 41 s.", "r²SCAN single point with band energies (12 atoms, 72 k-points, bands at 1 k-point): 11 s on 4 vCPUs (Intel Xeon).", "BoltzTraP2, band interpolation and Boltzmann transport (12 atoms, 6 bands, 458 irreducible k-points): 5 s on 4 vCPUs (Intel Xeon).", "Together these used 12 vCPU-minutes."]}}